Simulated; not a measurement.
{"formula": "FrMnCl3", "space_group": "P6_3/mmc", "property": "Bader charges", "method": {"name": "r²SCAN+U+rVV10 (U = 1.7 eV on Mn), with Bader's analysis of the density", "program": "our DFT code", "known_error": "In our tests on over 100 crystals, our DFT code's and VASP's mean charges of an element differed by 0.01 e in the median, and by about 0.3 e at most, in perchlorates, where our DFT code's match a calculation with all the electrons."}, "notes": ["A Bader charge is not an oxidation state: in a salt it's usually smaller, and in an alloy it also counts how the atoms share the space.", "Our own script averages the atoms' charges, and gives any maximum of the density on a bond between two like atoms of a non-metal or metalloid to those atoms.", "The values leave out spin–orbit coupling.", "The remaining notes are on the crystal's structure and ground state.", "Nearly all the compounds of Fr from which the hull is built are copies of like elements' compounds, so a missing competing phase is likelier than usual.", "In our tests on five chlorides and bromides, the gap in r²SCAN with a U was up to 1.5 eV too narrow.", "r²SCAN+U+rVV10 can choose the wrong magnetic order, or give one to a crystal that really has none."], "structure": {"cell": {"a": 7.313, "c": 6.182}, "sites": [["Fr", "2c", "1/3", "2/3", 0.25], ["Mn", "2a", 0, 0, 0], ["Cl", "6h", 0.8412, 0.6824, 0.25]], "relaxed_in": "r²SCAN+U+rVV10 (U = 1.7 eV on Mn)", "starting_structure": "a guess, made by putting other elements into another crystal's structure, with its cell estimated from like compounds, by learned potentials and a fit to DFT's volumes"}, "values": {"mean_charges_e": {"Fr": 0.89, "Mn": 1.43, "Cl": -0.77}, "mean_basin_volumes_Å3": {"Fr": 40.9, "Mn": 11.0, "Cl": 30.4}}, "ground_state": {"method": "r²SCAN+U+rVV10", "program": "our DFT code", "energy_above_hull_meV_per_atom": 0, "magnetic_order": "antiferromagnetic"}, "run_times": {"this_property": ["Our DFT code, r²SCAN+U+rVV10 single point with Bader charges (10 atoms, 150 k-points, spin-polarised): 26 s on 16 vCPUs (Intel Xeon)."]}}